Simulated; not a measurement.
{"formula": "KCoSnO4", "space_group": "P2/m", "property": "band gap", "method": {"name": "HSE06, without phonons or spin–orbit coupling, but for the values that name the coupling", "program": "dft", "known_error": "In our tests on eight compounds of Cr, Fe, Co or Ni without moments, HSE06's gap was always wider than the measured one, by 0.5 to 2.3 eV, about as much as it lay above plain r²SCAN's."}, "notes": ["If this gap lies between the filled and the empty d levels of Co, HSE06 may overstate it, since in pyrite it sets such levels over 1 eV farther apart than GW does (Zhang and Jiang, 2021, Front. Chem. 9, 747972).", "Coordinates of k are in the reciprocal axes of the conventional cell."], "values": {"band_gap_eV": 4.23, "gap_type": "indirect", "valence_top_at": "zone-boundary point k = (0.5, 0.5, −0.5)", "conduction_bottom_at": "zone-boundary point k = (0.5, 0, −0.5)", "least_direct_gap_eV": 4.41, "least_direct_gap_at": "zone-boundary point k = (0.5, 0, −0.5)", "band_gap_with_spin_orbit_eV": 4.23}, "structure": {"cell": {"a": 5.149, "b": 3.053, "c": 6.282, "beta": 90.98}, "sites": [["K", "1a", 0, 0, 0], ["Co", "1c", 0, 0, 0.5], ["Sn", "1h", 0.5, 0.5, 0.5], ["O", "2m", 0.3206, 0, 0.6652], ["O", "2n", 0.145, 0.5, 0.3416]], "relaxed_in": "r²SCAN+U (U = 2.3 eV on Co)", "starting_structure": "a calculated one, made by putting other elements into a structure from the Materials Project or the Crystallography Open Database and relaxing it with the learned potential PET-OMat"}, "ground_state": {"method": "r²SCAN+U", "program": "dft", "energy_above_hull_meV_per_atom": 34, "band_gap_eV": 2.92, "band_gap_with_spin_orbit_eV": 2.92, "magnetic_order": "none"}, "notes_on_the_results": {"notes": ["Spin–orbit coupling doesn't change the gap in r²SCAN on this structure, and so is taken not to change HSE06's.", "In r²SCAN the coupling makes the gap direct."]}, "run_times": {"this_property": ["HSE06 single point with band energies (7 atoms, 96 k-points, bands at 7 k-points): 12 s on 16 vCPUs (Intel Xeon).", "r²SCAN single point, 2 runs (7 atoms): 9 s (96 k-points) and 16 s (378 k-points) on 4 vCPUs (Intel Xeon).", "r²SCAN single point with band energies, 2 runs (7 atoms, 96 k-points): 5 s (bands at 5 k-points) and 7 s (bands at 155 k-points) on 4 vCPUs (AMD EPYC).", "r²SCAN+SOC single point with band energies (7 atoms, 96 k-points, with a search for the band edges over many further k-points): 4 s on 16 vCPUs (AMD EPYC).", "Together these used 6.7 vCPU-minutes.", "Of these, the runs added for a hybrid functional (methods run: HSE06) used 3.2 vCPU-minutes.", "Of these, the runs added for a study of the band edges with spin–orbit coupling (methods run: r²SCAN, r²SCAN+SOC) used 3.5 vCPU-minutes.", "A calculation may also rest on runs that weren't added for it."]}}